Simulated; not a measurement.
{"material": "A free film of anatase (I4₁/amd) TiO2 with (112) faces, 6 layers of cations thick, at its crystal's own lattice, with 1 × (H2O taken up) on each face of the cell", "series": ["A free film of anatase (I4₁/amd) TiO2 with (112) faces, 6 layers of cations thick, at its crystal's own lattice, with both faces ended alike. What changes is the ending.", "A free film of anatase (I4₁/amd) TiO2 with (112) faces, 6 layers of cations thick, at its crystal's own lattice, with n × (H2O taken up) on each face of the cell. What changes is the number n."], "method": "Plane-wave PAW DFT in VASP 6.6.1, with static nuclei and a 600 eV cutoff, on a neutral periodic film of Ti12O26H4 with 14 Å of vacuum and a dipole correction. It was cut from the crystal's r²SCAN+rVV10 structure (indexed on a cell of 3.775, 3.775 and 9.530 Å at 90.0°, 90.0° and 90.0°), with a face of 5.338 × 5.462 Å at 90.0°. Energies are on a 2×2 k-mesh that is shifted off Γ. Levels are on a 2×2 one with Γ, which can miss a band's edge, and so are HSE06's energies, as differences from r²SCAN+rVV10's. One-shot HSE06 is HSE06's energy and levels on r²SCAN+rVV10's orbitals, without self-consistency. There is no vibrational energy, substrate or electrode. The learned potential PET-MAD, with an electrostatic term of ours, relaxed 453 arrangements of a face on 1 cut of the crystal, with the inside held, and then 48 whole films. With its steps, r²SCAN+rVV10 relaxed 3 structures, and this is the lowest that keeps the phase. The others ended +0.02 and +0.05 eV from it. No larger cell was searched, and no other phase unless the film fell into it. Every atom was free, with no symmetry. The other functionals' values are single points on that structure and on its crystal's. By our own marks, a film keeps its phase if at most a twentieth of its middle layers' bonds break, as few are new, and as vectors they lie within 0.35 Å of the crystal's on average. A bond that moves by over 1.2 Å counts as broken.", "known_errors": ["r²SCAN+rVV10's adsorption energies of water, with no vibrations, against 10 heats measured on oxides' powders: 39% off on average (our mark is 25%), and 10 are too large in size; the changes between them are 59% off (mark 50%), and 26 of 33 go the right way. This missed our marks.", "r²SCAN+rVV10's adsorption energies of water and ammonia, with no vibrations, against 6 from thermal desorption off single faces of TiO2 and MgO: 24% off on average (our mark is 25%), and 5 are too large in size; the changes between them are 40% off (mark 50%), and 6 of 6 go the right way. This met our marks.", "r²SCAN+rVV10's surface energies with water, against 7 measured on powders: 62% off on average (our mark is 25%), and 0 are too large in size; the changes between them are 92% off (mark 50%), and 13 of 17 go the right way. This missed our marks.", "The crystals' ionisation energies in HSE06, one-shot or self-consistent, against 9 from photoemission on oxides and GaN: 7% off on average (our mark is 10%), and 3 are too large in size; the changes between them are 71% off (mark 50%), and 24 of 27 go the right way. This missed our marks.", "A search with twice the effort, from another seed, found a lower form, by over 0.02 J/m², in 3 of 34 films with an ending or moved ions that keep their phase. The largest gain was 0.09 J/m², or 8% of their mean surface energy.", "The records give the forms so found, but a film with no such start may have missed as much.", "With hydrogen on the faces, the levels depend on which of several nearly tied arrangements is lowest. In 33 of our first 94 watered films with several forms, those within 0.1 eV of each other differed by over 0.5 eV in the vacuum's step, and by up to 1.9 eV, or 30% of an ionisation energy.", "In PBEsol, Quantum ESPRESSO's energies for each area differ from VASP's by 1.1% on average, in 82 of our bare films.", "On average over the 83 of our bare TiO2 films that had both, one-shot HSE06 differs from self-consistent HSE06 by 1.2% in the energy for each area, -0.04 eV (-0.4%) in the ionisation energy and +0.40 eV (+10.1%) in the gap.", "All these functionals put the anatase, brookite and α-PbO₂-type crystals under rutile, but calorimetry has the first two 27 and 7 meV per cation over it (Ranade et al., 2002), so comparisons of TiO2's phases are biased against rutile."], "thickness_at_the_crystal's_density_nm": 1.4, "r²SCAN+rVV10_phase": "Of the 36 bonds that its middle has as cut, it has broken 0, and it has made 0 new. As vectors they lie 0.06 Å from the crystal's. The coordination there is 6.0. So it keeps its phase.", "energies": {"about": "The film's energy over that of its crystal and the gases, for the area of its two faces, so it's their mean. The cell takes up 2 H2O, as free molecules at 0 K.", "surface_energy_J_per_m2": {"r²SCAN+rVV10": 0.417, "r²SCAN": 0.308, "PBEsol": 0.216, "LDA": 0.217, "one-shot HSE06": 0.283, "HSE06": 0.29, "spread_as_percent_of_the_main_value": 48}, "the_compound's_usual_phase": "rutile (P4₂/mnm)", "the_film's_energy_over_that_phase's_crystal_and_the_gases_meV_per_cation": {"r²SCAN+rVV10": 122.1, "r²SCAN": 50.8, "PBEsol": 2.1, "LDA": 30.0, "one-shot HSE06": -4.7, "HSE06": -3.7}, "its_own_crystal's_part_of_that_meV_per_cation": {"r²SCAN+rVV10": -4.3, "r²SCAN": -42.5, "PBEsol": -63.4, "LDA": -35.8, "one-shot HSE06": -90.5, "HSE06": -91.7}, "coverage": "3.43 × (H2O taken up) per nm²", "energy_of_the_change_from_the_bare_film_eV": {"for": "each (H2O taken up)", "r²SCAN+rVV10": -1.389, "r²SCAN": -1.24, "PBEsol": -1.204, "LDA": -1.586, "one-shot HSE06": -1.048, "HSE06": -1.059, "methods_agree_on_the_sign": "yes"}}, "r²SCAN+rVV10_stress": {"about": "The film's stress beyond its crystal's, as the mean of its two faces. It's positive where a face would shrink, and x is along the cell's first axis.", "surface_stress_N_per_m": {"xx": -0.67, "yy": 0.84, "xy": 0.0}}, "levels_eV": {"the_top's_vacuum_over_the_bottom's": {"r²SCAN+rVV10": 0.0, "r²SCAN": 0.0, "PBEsol": 0.0, "LDA": 0.0, "HSE06": 0.0}, "about_the_edges": "Against the vacuum beside each face. The film's own edges are its last filled and first empty levels, wherever in the film they lie. The crystal's edges are those of the bulk, placed by the mean potential at the middle layers' cations, so they leave out surface states and confinement.", "the_film's_own_edges": {"r²SCAN+rVV10": {"top": {"ionisation_energy": 7.32, "electron_affinity": 4.63}, "bottom": {"ionisation_energy": 7.32, "electron_affinity": 4.63}, "gap": 2.69}, "one-shot HSE06": {"top": {"ionisation_energy": 8.01, "electron_affinity": 3.8}, "bottom": {"ionisation_energy": 8.02, "electron_affinity": 3.8}, "gap": 4.22}, "HSE06": {"top": {"ionisation_energy": 8.07, "electron_affinity": 4.23}, "bottom": {"ionisation_energy": 8.07, "electron_affinity": 4.24}, "gap": 3.83}}, "the_crystal's_edges": {"r²SCAN+rVV10": {"top": {"ionisation_energy": 7.34, "electron_affinity": 4.8}, "bottom": {"ionisation_energy": 7.35, "electron_affinity": 4.81}, "gap": 2.54}, "one-shot HSE06": {"top": {"ionisation_energy": 8.03, "electron_affinity": 3.97}, "bottom": {"ionisation_energy": 8.04, "electron_affinity": 3.98}, "gap": 4.06}, "HSE06": {"top": {"ionisation_energy": 8.1, "electron_affinity": 4.42}, "bottom": {"ionisation_energy": 8.1, "electron_affinity": 4.43}, "gap": 3.68}}, "change_in_the_crystal's_ionisation_energy_from_the_bare_film_as_the_faces'_mean": {"r²SCAN+rVV10": -0.83, "one-shot HSE06": -0.83, "HSE06": -0.85, "methods_agree_on_the_sign": "yes"}}, "r²SCAN+rVV10_structure": {"about": "Coordinations are Hoppe's effective ones, with their weighted bond lengths. An anion's charge is Bader's, with its hydrogens'. A face's anions are those down to 1.2 Å under its outer layer of cations.", "space_group_within_0.05_A": "P2_1", "its_cut_leaves_two_like_faces": true, "the_crystal": {"coordination": 6.0, "bond_A": 1.945, "bader_charge_e": 2.36, "anions": ["4 O on 3 cations at 1.95 Å, -1.18 e"]}, "layers_of_cations_from_the_top": {"coordination": [4.7, 5.9, 6.0, 6.0, 5.9, 4.7], "bond_A": [1.892, 1.94, 1.944, 1.944, 1.94, 1.892], "bader_charge_e": [2.28, 2.36, 2.36, 2.36, 2.36, 2.28]}, "spacings_between_them_A": [2.292, 2.325, 2.317, 2.325, 2.291], "their_changes_from_the_crystal's_percent": [-1.6, -0.1, -0.5, -0.2, -1.6], "each_face's_anions_and_any_foreign_ones_inside": {"top": ["2 O on 2 cations at 1.87 Å, -1.13 e", "2 O on 3 cations at 1.95 Å, -1.15 e", "1 OH2 on 1 cation at 2.15 Å, +0.03 e"], "bottom": ["2 O on 2 cations at 1.87 Å, -1.13 e", "2 O on 3 cations at 1.95 Å, -1.15 e", "1 OH2 on 1 cation at 2.15 Å, +0.03 e"]}, "cell_A": [[5.338, 0.0, 0.0], [0.0, 5.462, 0.0], [0.0, 0.0, 29.1]], "fractional_positions": {"H": "0.5473 0.7964 0.7589; 0.3148 0.9445 0.7398; 0.8146 0.4709 0.2602; 0.0471 0.6193 0.2411", "O": "0.4986 0.9511 0.7456; 0.7739 0.4034 0.7325; 0.0078 0.8950 0.7300; 0.0000 0.2709 0.6632; 0.7529 0.7715 0.6614; 0.2657 0.6427 0.6565; 0.4988 0.1479 0.6552; 0.2444 0.0209 0.5871; 0.5000 0.5242 0.5860; 0.0037 0.4021 0.5730; 0.7425 0.9043 0.5722; 0.0022 0.7714 0.5067; 0.7524 0.2717 0.5058; 0.2524 0.1439 0.4941; 0.5022 0.6442 0.4932; 0.2424 0.5112 0.4277; 0.5037 0.0135 0.4269; 0.0000 0.8914 0.4139; 0.7443 0.3947 0.4128; 0.9986 0.2676 0.3447; 0.7656 0.7727 0.3434; 0.2529 0.6438 0.3385; 0.4999 0.1445 0.3367; 0.5077 0.5204 0.2699; 0.2737 0.0120 0.2674; 0.9985 0.4644 0.2543", "Ti": "0.7768 0.1142 0.7016; 0.9683 0.6118 0.6952; 0.2636 0.3366 0.6207; 0.4879 0.8403 0.6187; 0.7585 0.5866 0.5398; 0.9916 0.0885 0.5398; 0.4915 0.3271 0.4602; 0.2585 0.8290 0.4601; 0.9878 0.5752 0.3812; 0.7635 0.0789 0.3793; 0.4682 0.8036 0.3047; 0.2767 0.3012 0.2983"}}, "run_times": ["a crystal's r²SCAN+rVV10 relaxation in VASP, with steps from PET-MAD, 2 runs (6 atoms): 218 to 370 s each on 8 vCPUs (AMD EPYC, Intel Xeon).", "a search of the faces with the learned potential PET-MAD, 5 runs (36 to 42 atoms): 166 to 312 s each on 16 vCPUs (AMD EPYC, Intel Xeon).", "a film's r²SCAN+rVV10 relaxation in VASP, with steps from PET-MAD, 4 runs (36 to 42 atoms): 891 to 1,034 s each on 16 vCPUs (AMD EPYC).", "relaxations with the learned potential PET-MAD (42 atoms): 24 s on 8 vCPUs (Intel Xeon).", "a film's single points in VASP, in r²SCAN+rVV10, r²SCAN, PBEsol and the LDA, with Bader's charges by critic2, 2 runs (36 to 42 atoms): 951 to 1,109 s each on 16 vCPUs (AMD EPYC, Intel Xeon).", "a film's one-shot HSE06 single point in VASP, after one in r²SCAN+rVV10, 2 runs (36 to 42 atoms): 437 to 626 s each on 16 vCPUs (AMD EPYC).", "a film's HSE06 single point in VASP, after one in r²SCAN+rVV10, 2 runs (36 to 42 atoms): 3,594 to 4,378 s each on 32 vCPUs (AMD EPYC).", "a crystal's single points in VASP, in r²SCAN+rVV10, r²SCAN, PBEsol and the LDA, with Bader's charges by critic2, 3 runs (6 atoms): 137 to 302 s each on 8 vCPUs (AMD EPYC).", "a crystal's one-shot HSE06 single point in VASP, after one in r²SCAN+rVV10, 3 runs (6 atoms): 66 to 351 s each on 8 vCPUs (AMD EPYC, Intel Xeon).", "a crystal's HSE06 single point in VASP, after one in r²SCAN+rVV10, 2 runs (6 atoms): 801 to 1,172 s each on 16 vCPUs (AMD EPYC).", "a crystal's HSE06 single point in VASP, after one in r²SCAN+rVV10 (6 atoms): 2,179 s on 32 vCPUs (AMD EPYC).", "a molecule's r²SCAN+rVV10 relaxation in VASP, and its single points in the other functionals (3 atoms): 457 s on 16 vCPUs (AMD EPYC)."]}